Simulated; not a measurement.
{"material": "amorphous SiO₂/largely crystalline HfO₂ with an oxide layer of 50% Ba and 50% La", "family": "dipole layers between amorphous silica and largely crystalline hafnia", "design": {"dopant": "Ba", "codopant": "La", "share": 50}, "added_cations_1e14_per_cm2": {"Ba": 3.63, "La": 3.63}, "method": "Learned potentials made this structure. NEP89 quenched the two films, and PET-MAD relaxed them, and then, with every mass set to 25 u, melted the middle of the stack at 5000 K, held it at 3200 K for 4.5 ps, cooled it to 1400 K in 9 ps and then to 100 K, and relaxed it. r²SCAN at 500 eV (PAW, Γ point, dipole correction) then relaxed it for up to 12 steps, towards 0.12 eV/Å. Atoms tagged 0 stayed where the potentials put them, and those tagged 2 moved as one body. The undoped stacks' and crystalline oxides' values were calculated beforehand in the DFT code, with the same PAW files. A threshold shift is the vacuum step of a blank, which is the same stack with a layer of HfO₂, less this stack's.", "check_against_measurements": "This method missed its check: for six elements, differences between mean shifts were 0.32 V off, where 0.25 was allowed and predicting no change gives 0.44. That supports a large change's direction, and not its size. The other quantities are unchecked. No measured shift was compared for Ba.", "limits": "There is no silicon channel, gate metal or fixed charge, and the layer was put at the interface by hand. The potentials have no explicit long-range electrostatics. PET-MAD's energies favour large dipoles more than r²SCAN's do, so it probably exaggerates differences between layers. The slab's free faces can set its gap. The melt's height is fixed by an assumed volume for each oxide, which the added thickness mostly repeats.", "note": "This is one small glass. Its step scatters from glass to glass by 0.6 to 1.2 V, depending on the layer, so only the mean of many is a prediction. A state's shares are as the DFT code divides it among the atoms, and another division would give other shares.", "zero_of_the_shifts": "The blank only adds HfO₂ to HfO₂, which should shift nothing, yet its vacuum step lies 0.26 ± 0.05 V from that of the stack with no layer, for an unknown cause. So the zero of these shifts is unsure by about that much, and those from the blank were mostly more negative than the measured ones.", "threshold_shift_of_all_cells_V": {"mean": -1.017, "standard_error": 0.071, "cells": 128, "mean_from_the_stack_with_no_layer": -0.752}, "r2SCAN": {"vacuum_step_hafnia_less_silica_eV": -1.12, "slab_gap_eV": 4.166, "highest_filled_state_shares": {"O": 0.95, "Si": 0.0, "Hf": 0.04, "La": 0.0, "Ba": 0.0}, "lowest_empty_state_shares": {"O": 0.45, "Si": 0.01, "Hf": 0.4, "La": 0.08, "Ba": 0.07}, "threshold_shift_V": -0.525, "largest_force_left_eV_per_angstrom": 0.108, "dopants": {"Ba": {"effective_coordination_number": 5.8, "oxygen_bond_angstrom": 2.736, "share_of_its_oxygens_on_Si": 0.57, "share_of_its_oxygens_on_Hf": 0.62}, "La": {"effective_coordination_number": 5.34, "oxygen_bond_angstrom": 2.434, "share_of_its_oxygens_on_Si": 0.6, "share_of_its_oxygens_on_Hf": 0.55}}, "Si_O_Si_bridges": 40, "oxygens_on_one_Si": 16, "O_O_bonds": 0}, "structure_from_the_learned_potentials": {"cell_angstrom": [10.5, 10.5, 30.0], "elements": "O O O O O O Si Si Si O O O Si O Si Si Si Si O O O O O Si O O O Si O O Si O O O Si O O O Si O O Si O O O O O Si Si O Si O O O O O Si O O Si O Si O Si Si Si O O Si O O O O Hf Hf O Hf Hf O O Hf O O O Hf O O O O O O O Hf O Hf O O O O O Hf Hf O O O Hf Hf Hf O Hf O Hf O O O Hf O Hf O O O O O Hf O O O O O Hf O O Hf O Hf O O O Hf O O Hf Hf O La La O O O O O Ba La O O La O Ba Ba O Ba O", "tags": "110011000000110100011000011101011011011011000001000010111000010101010111122221121222212121222121212221222112111121121212212111122212111111112212111111111111111111", "positions_angstrom": [[0.758, 5.322, 11.832], [3.24, 5.822, 11.006], [2.245, 6.961, 6.213], [9.739, 0.756, 5.426], [1.924, 0.836, 11.23], [2.555, 3.352, 11.316], [4.377, 3.445, 6.994], [8.325, 4.834, 6.775], [2.793, 5.748, 7.142], [3.972, 4.904, 6.362], [1.731, 2.239, 9.065], [9.006, 8.667, 5.754], [2.88, 0.949, 16.163], [5.16, 6.328, 14.931], [6.05, 4.673, 9.003], [7.275, 1.877, 14.108], [5.438, 9.182, 6.831], [8.047, 7.608, 6.551], [8.058, 1.578, 7.197], [4.473, 9.104, 12.942], [4.337, 8.023, 10.519], [2.16, 9.079, 7.964], [0.265, 2.458, 7.003], [9.608, 6.411, 8.786], [4.755, 3.789, 8.555], [6.802, 4.055, 10.378], [6.351, 5.411, 12.726], [1.062, 9.999, 11.459], [3.973, 8.956, 6.156], [2.186, 1.949, 15.102], [6.451, 1.424, 7.075], [0.094, 2.589, 11.421], [7.673, 5.57, 15.076], [10.213, 9.863, 7.634], [9.706, 5.82, 11.832], [8.847, 2.161, 14.383], [1.187, 9.284, 5.556], [5.584, 6.091, 9.575], [3.909, 9.25, 11.441], [9.506, 5.06, 7.888], [9.265, 6.187, 10.318], [2.338, 4.843, 11.89], [5.422, 9.258, 8.474], [1.712, 4.614, 7.613], [3.032, 2.526, 6.881], [6.487, 8.022, 6.424], [5.645, 2.652, 6.363], [4.09, 6.602, 9.871], [9.346, 2.083, 6.337], [3.34, 6.514, 8.454], [2.411, 8.58, 6.428], [6.914, 4.845, 7.622], [6.923, 0.252, 13.911], [8.411, 7.38, 8.16], [0.365, 9.48, 10.077], [6.499, 2.349, 15.473], [1.469, 2.295, 10.677], [0.404, 7.352, 8.557], [8.251, 6.157, 5.838], [1.647, 2.975, 7.636], [6.047, 0.08, 6.271], [6.588, 6.282, 14.125], [5.942, 1.275, 8.608], [7.167, 4.186, 11.978], [10.173, 9.781, 6.013], [5.796, 10.42, 9.57], [8.738, 3.546, 5.853], [7.078, 10.028, 10.474], [0.667, 8.96, 8.578], [6.822, 2.794, 12.798], [10.448, 9.982, 12.6], [4.507, 0.026, 10.625], [1.699, 1.673, 20.109], [2.046, 4.468, 23.041], [9.043, 4.462, 23.047], [0.294, 0.327, 22.75], [0.299, 7.052, 24.142], [7.234, 8.514, 20.5], [6.112, 4.481, 20.719], [7.297, 5.577, 22.762], [0.347, 3.197, 20.395], [7.297, 0.328, 22.756], [5.548, 5.908, 24.574], [0.278, 3.048, 22.558], [3.795, 1.799, 24.142], [5.745, 7.195, 20.259], [2.044, 0.659, 24.559], [4.306, 0.372, 15.5], [5.543, 3.096, 24.527], [2.036, 8.898, 20.841], [2.054, 8.352, 24.506], [3.813, 8.301, 22.554], [0.29, 1.8, 24.141], [1.052, 6.841, 19.03], [3.804, 7.054, 24.142], [9.072, 1.749, 20.211], [9.05, 8.349, 24.519], [5.996, 8.856, 16.428], [2.05, 5.912, 24.565], [2.038, 3.098, 24.508], [5.549, 9.713, 23.038], [0.201, 8.071, 20.362], [9.046, 0.654, 24.567], [3.798, 0.328, 22.748], [5.554, 8.35, 24.517], [9.213, 0.199, 18.995], [1.931, 8.478, 17.559], [5.549, 4.463, 23.05], [3.582, 7.548, 18.616], [5.468, 9.446, 14.595], [3.278, 8.179, 16.029], [7.464, 5.538, 19.379], [5.54, 0.653, 24.565], [8.651, 7.097, 20.047], [3.351, 5.395, 17.005], [7.293, 1.8, 24.149], [5.563, 9.681, 20.966], [9.045, 9.713, 23.04], [0.639, 3.819, 18.543], [9.052, 5.906, 24.571], [3.803, 3.049, 22.561], [5.489, 1.829, 19.709], [3.801, 5.576, 22.757], [3.493, 1.361, 19.425], [1.815, 4.402, 20.991], [8.448, 1.136, 17.428], [7.485, 9.665, 18.836], [9.036, 3.097, 24.525], [7.291, 3.046, 22.564], [2.047, 9.718, 23.034], [9.136, 9.51, 20.886], [0.295, 5.574, 22.756], [4.021, 8.513, 20.361], [7.42, 3.604, 18.633], [7.224, 2.776, 20.451], [8.924, 4.265, 20.835], [9.096, 5.592, 17.824], [6.316, 6.186, 17.862], [4.637, 6.904, 16.853], [3.765, 10.026, 19.011], [0.293, 8.299, 22.556], [7.301, 7.054, 24.149], [0.548, 5.441, 17.438], [7.303, 8.298, 22.559], [6.145, 0.648, 17.453], [8.303, 9.145, 12.142], [9.559, 7.134, 12.722], [2.585, 4.87, 13.469], [3.554, 1.829, 17.465], [0.109, 4.401, 15.732], [6.916, 7.904, 13.863], [8.398, 7.692, 16.506], [0.439, 2.921, 13.757], [0.171, 9.308, 18.703], [1.882, 10.348, 16.769], [8.452, 3.626, 16.474], [2.305, 8.971, 11.749], [3.754, 5.004, 19.62], [4.183, 3.785, 15.13], [0.686, 7.372, 16.453], [1.704, 7.419, 14.029], [8.75, 4.552, 12.252]]}, "structure_after_r2SCAN": {"cell_angstrom": [10.5, 10.5, 30.0], "elements": "O O O O O O Si Si Si O O O Si O Si Si Si Si O O O O O Si O O O Si O O Si O O O Si O O O Si O O Si O O O O O Si Si O Si O O O O O Si O O Si O Si O Si Si Si O O Si O O O O Hf Hf O Hf Hf O O Hf O O O Hf O O O O O O O Hf O Hf O O O O O Hf Hf O O O Hf Hf Hf O Hf O Hf O O O Hf O Hf O O O O O Hf O O O O O Hf O O Hf O Hf O O O Hf O O Hf Hf O La La O O O O O Ba La O O La O Ba Ba O Ba O", "tags": "110011000000110100011000011101011011011011000001000010111000010101010111122221121222212121222121212221222112111121121212212111122212111111112212111111111111111111", "positions_angstrom": [[0.849, 5.412, 11.466], [3.357, 5.889, 11.048], [2.245, 6.961, 6.213], [9.739, 0.756, 5.426], [1.99, 0.855, 11.25], [2.739, 3.383, 11.082], [4.377, 3.445, 6.994], [8.325, 4.834, 6.775], [2.793, 5.748, 7.142], [3.972, 4.904, 6.362], [1.731, 2.239, 9.065], [9.006, 8.667, 5.754], [3.279, 1.148, 16.131], [5.177, 6.499, 14.49], [6.05, 4.673, 9.003], [7.436, 1.878, 13.95], [5.438, 9.182, 6.831], [8.047, 7.608, 6.551], [8.058, 1.578, 7.197], [4.365, 9.212, 12.882], [4.448, 8.053, 10.499], [2.16, 9.079, 7.964], [0.265, 2.458, 7.003], [9.608, 6.411, 8.786], [4.755, 3.789, 8.555], [6.905, 4.011, 10.254], [6.399, 5.402, 12.464], [1.101, 10.022, 11.416], [3.973, 8.956, 6.156], [2.606, 2.116, 15.04], [6.451, 1.424, 7.075], [0.256, 2.691, 11.446], [7.713, 5.769, 14.744], [10.213, 9.863, 7.634], [9.812, 5.859, 11.773], [9.004, 2.199, 14.165], [1.187, 9.284, 5.556], [5.621, 6.098, 9.558], [3.921, 9.294, 11.348], [9.506, 5.06, 7.888], [9.217, 6.336, 10.327], [2.356, 4.819, 11.703], [5.422, 9.258, 8.474], [1.712, 4.614, 7.613], [3.032, 2.526, 6.881], [6.487, 8.022, 6.424], [5.645, 2.652, 6.363], [4.142, 6.64, 9.851], [9.346, 2.083, 6.337], [3.34, 6.514, 8.454], [2.411, 8.58, 6.428], [6.914, 4.845, 7.622], [7.043, 0.276, 13.845], [8.411, 7.38, 8.16], [0.322, 9.551, 10.051], [6.705, 2.49, 15.29], [1.577, 2.313, 10.661], [0.404, 7.352, 8.557], [8.251, 6.157, 5.838], [1.647, 2.975, 7.636], [6.047, 0.08, 6.271], [6.634, 6.41, 13.748], [5.942, 1.275, 8.608], [7.295, 4.17, 11.833], [10.173, 9.781, 6.013], [5.8, 10.434, 9.542], [8.738, 3.546, 5.853], [7.102, 10.073, 10.402], [0.667, 8.96, 8.578], [6.924, 2.793, 12.647], [10.535, 10.028, 12.591], [4.504, 0.078, 10.557], [2.168, 1.831, 19.77], [2.524, 4.62, 22.583], [9.521, 4.614, 22.589], [0.772, 0.479, 22.291], [0.777, 7.204, 23.684], [7.758, 8.701, 20.039], [6.536, 4.62, 20.318], [7.775, 5.729, 22.304], [0.794, 3.354, 19.958], [7.775, 0.48, 22.298], [6.026, 6.06, 24.115], [0.756, 3.2, 22.1], [4.273, 1.951, 23.684], [6.359, 7.31, 19.664], [2.522, 0.811, 24.101], [4.677, 0.528, 15.474], [6.02, 3.248, 24.068], [2.524, 9.041, 20.364], [2.532, 8.504, 24.047], [4.291, 8.453, 22.095], [0.768, 1.952, 23.683], [1.462, 6.988, 18.588], [4.282, 7.206, 23.683], [9.554, 1.887, 19.778], [9.528, 8.501, 24.061], [6.346, 8.686, 16.164], [2.528, 6.064, 24.107], [2.515, 3.25, 24.05], [6.027, 9.866, 22.579], [0.614, 8.186, 19.934], [9.524, 0.806, 24.109], [4.276, 0.48, 22.289], [6.032, 8.502, 24.059], [9.709, 0.375, 18.514], [2.302, 8.588, 17.207], [6.026, 4.615, 22.592], [3.99, 7.608, 18.22], [5.432, 9.399, 14.538], [3.744, 8.475, 15.642], [7.81, 5.735, 18.98], [6.018, 0.805, 24.106], [9.129, 7.232, 19.674], [3.353, 5.662, 16.52], [7.771, 1.952, 23.691], [6.038, 9.765, 20.52], [9.523, 9.865, 22.582], [1.073, 3.999, 18.119], [9.53, 6.058, 24.113], [4.281, 3.201, 22.102], [6.004, 1.946, 19.384], [4.279, 5.728, 22.299], [4.014, 1.38, 19.324], [2.271, 4.572, 20.542], [8.88, 1.333, 17.026], [8.008, 9.808, 18.362], [9.514, 3.249, 24.066], [7.769, 3.199, 22.106], [2.525, 9.87, 22.575], [9.616, 9.685, 20.444], [0.773, 5.726, 22.298], [4.496, 8.577, 19.91], [7.895, 3.777, 18.273], [7.735, 2.926, 20.038], [9.393, 4.422, 20.418], [9.426, 5.876, 17.351], [6.414, 5.89, 17.441], [4.978, 6.956, 16.525], [4.32, 10.125, 18.62], [0.771, 8.451, 22.098], [7.779, 7.206, 23.69], [0.953, 5.591, 16.987], [7.781, 8.45, 22.1], [6.575, 0.806, 17.144], [8.429, 9.159, 11.934], [9.753, 7.117, 12.756], [2.504, 4.715, 13.292], [3.965, 2.031, 17.406], [0.325, 4.531, 15.36], [6.966, 7.99, 13.431], [8.904, 7.882, 15.738], [0.697, 2.791, 13.771], [0.59, 9.401, 18.28], [2.251, 10.541, 16.652], [8.604, 3.953, 16.076], [2.314, 8.938, 11.513], [4.15, 4.87, 19.039], [4.467, 3.884, 14.714], [1.081, 7.569, 16.02], [2.239, 7.329, 13.744], [8.852, 4.581, 12.137]]}, "run_times": ["melt and quench of 2 cells with the learned potential PET-MAD, 64 runs (162 atoms): 1,986 to 5,332 s each on 4 vCPUs (AMD EPYC, Intel Xeon).", "r²SCAN relaxation, 128 runs (162 atoms): 138 to 1,000 s each on 16 vCPUs (AMD EPYC, Intel Xeon).", "HSE06 single point, 4 runs (162 atoms): 457 to 751 s each on 16 vCPUs (AMD EPYC)."]}